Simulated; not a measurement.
{"material": "amorphous Si₀.₇B₀.₃O₀.₄₁N₀.₉₆ on 4H-SiC", "family": "amorphous insulators on GaN and silicon carbide", "design": {"channel": "4H-SiC", "host": "Si", "guest": "B", "share": 0.3, "nitrogen": 0.7}, "what": "one periodic stack of amorphous Si₀.₇B₀.₃O₀.₄₁N₀.₉₆ and 4H-SiC(0001), with two interfaces", "formula": "B16C120H24N58O25Si158", "method": "Quenched from the melt with the learned potential PET-MAD, and partly relaxed in r²SCAN with the channel's inner planes held. The barriers use this stack's line-up, HSE06 edges for the channel, and dielectric-dependent PBE0 edges for the vibrating glass. The channel is two mirrored halves, whose backs are capped with hydrogen and face each other across a gap.", "check_against_measurements": {"summary": "Barriers for holes were compared with 18 photoemission values from three groups, mostly of simple oxides on GaN. A change of insulator within one group's values was 0.63 eV off, against 1.03 eV for predicting no change, but among the metal oxides alone it was hardly better than predicting no change. Barriers for electrons failed the same check (1.6 eV off, no better than no change), and oxynitrides, the interface's own dipole and the other properties are unchecked.", "properties": {"barrier for holes": {"bar": "missed, with an error in a change of 0.63 eV, where 0.5 was allowed and predicting no change gives 1.03", "least_change_taken_as_resolved": "0.65 eV"}}, "failed": {"barrier for electrons": "an error in a change of 1.63 eV, against a bar of 0.50 and 1.60 for predicting no change"}}, "known_limit": "Against 12 measured cases on GaN and SiC, ten of this method's conduction edges were within about 0.8 eV, as often high as low. MgO's was about 3 eV too low, and that of an oxide of Al and Ti 1.5 eV too high. So a change in the barrier for electrons between insulators was no better than predicting none.", "caveats": ["By our own rule, a cell is partly crystallised if its cations' strongest Bragg peak is over half a perfect crystal's. Glassy ones have 0.15 to 0.4 of it, and some lie between.", "The hybrid's gaps of these glasses can miss those of real films by about 2 eV either way. Silica's is 9.9 eV against a measured 8.9 (Afanas'ev and Stesmans, 2000), and MgO's barriers on GaN are 2.3 eV for holes and 0.1 for electrons, against a measured 1.2 and 2.8 (Supardan and colleagues, 2019)."], "quench_ps": 13.8, "partly_crystallised": false, "strongest_bragg_peak_of_the_cations": 0.167, "barriers_ev": {"electrons": 2.761, "holes": 0.008}, "r2scan_gap_at_one_k_point_ev": 0.054, "largest_force_left_ev_angstrom": 0.089, "structure_from_learned_potential": {"lattice_angstrom": [[9.228, 5.328, 0.0], [-9.228, 5.328, 0.0], [0.0, 0.0, 45.821]], "sites_fractional": [["Si", 0.996, 0.504, 0.5968], ["Si", 0.1615, 0.8329, 0.5973], ["Si", 0.99, 0.0091, 0.6001], ["Si", 0.1703, 0.3377, 0.5982], ["Si", 0.3272, 0.6686, 0.5961], ["Si", 0.3155, 0.1585, 0.6007], ["Si", 0.4941, 0.5022, 0.5989], ["Si", 0.6651, 0.8336, 0.5961], ["Si", 0.4948, 0.0008, 0.5994], ["Si", 0.6696, 0.3385, 0.5995], ["Si", 0.827, 0.6652, 0.5958], ["Si", 0.8296, 0.1724, 0.5986], ["C", 0.1622, 0.6685, 0.5825], ["C", 0.3293, 0.0016, 0.5852], ["C", 0.1596, 0.1669, 0.5837], ["C", 0.3313, 0.5037, 0.5838], ["C", 0.4974, 0.8351, 0.5849], ["C", 0.4933, 0.3308, 0.5881], ["C", 0.6606, 0.6655, 0.5829], ["C", 0.8268, 0.0037, 0.5841], ["C", 0.6617, 0.169, 0.585], ["C", 0.8302, 0.501, 0.5825], ["C", 0.9952, 0.8392, 0.5858], ["C", 0.0, 0.3366, 0.5853], ["Si", 0.1656, 0.6668, 0.5423], ["Si", 0.3333, 0.0011, 0.5435], ["Si", 0.1654, 0.1662, 0.5432], ["Si", 0.3329, 0.5002, 0.5429], ["Si", 0.4998, 0.8342, 0.543], ["Si", 0.4984, 0.3323, 0.5446], ["Si", 0.6652, 0.6658, 0.5425], ["Si", 0.833, 0.0011, 0.5431], ["Si", 0.6654, 0.1669, 0.5435], ["Si", 0.8327, 0.4998, 0.5424], ["Si", 0.9996, 0.8353, 0.5437], ["Si", 0.0002, 0.3336, 0.5436], ["C", 0.1667, 0.5, 0.5295], ["C", 0.3333, 0.8333, 0.5295], ["C", 0.1667, 1.0, 0.5295], ["C", 0.3333, 0.3333, 0.5295], ["C", 0.5, 0.6667, 0.5295], ["C", 0.5, 0.1667, 0.5295], ["C", 0.6667, 0.5, 0.5295], ["C", 0.8333, 0.8333, 0.5295], ["C", 0.6667, 1.0, 0.5295], ["C", 0.8333, 0.3333, 0.5295], ["C", 0.0, 0.6667, 0.5295], ["C", 0.0, 0.1667, 0.5295], ["Si", 0.1667, 0.5, 0.4882], ["Si", 0.3333, 0.8333, 0.4882], ["Si", 0.1667, 1.0, 0.4882], ["Si", 0.3333, 0.3333, 0.4882], ["Si", 0.5, 0.6667, 0.4882], ["Si", 0.5, 0.1667, 0.4882], ["Si", 0.6667, 0.5, 0.4882], ["Si", 0.8333, 0.8333, 0.4882], ["Si", 0.6667, 1.0, 0.4882], ["Si", 0.8333, 0.3333, 0.4882], ["Si", 0.0, 0.6667, 0.4882], ["Si", 0.0, 0.1667, 0.4882], ["C", 0.1667, 0.6667, 0.4744], ["C", 0.3333, 0.0, 0.4744], ["C", 0.1667, 0.1667, 0.4744], ["C", 0.3333, 0.5, 0.4744], ["C", 0.5, 0.8333, 0.4744], ["C", 0.5, 0.3333, 0.4744], ["C", 0.6667, 0.6667, 0.4744], ["C", 0.8333, 0.0, 0.4744], ["C", 0.6667, 0.1667, 0.4744], ["C", 0.8333, 0.5, 0.4744], ["C", 0.0, 0.8333, 0.4744], ["C", 0.0, 0.3333, 0.4744], ["Si", 0.1667, 0.6667, 0.4332], ["Si", 0.3333, 0.0, 0.4332], ["Si", 0.1667, 0.1667, 0.4332], ["Si", 0.3333, 0.5, 0.4332], ["Si", 0.5, 0.8333, 0.4332], ["Si", 0.5, 0.3333, 0.4332], ["Si", 0.6667, 0.6667, 0.4332], ["Si", 0.8333, 0.0, 0.4332], ["Si", 0.6667, 0.1667, 0.4332], ["Si", 0.8333, 0.5, 0.4332], ["Si", 0.0, 0.8333, 0.4332], ["Si", 0.0, 0.3333, 0.4332], ["C", 1.0, 0.5, 0.4196], ["C", 0.1667, 0.8333, 0.4196], ["C", 0.0, 0.0, 0.4196], ["C", 0.1667, 0.3333, 0.4196], ["C", 0.3333, 0.6667, 0.4196], ["C", 0.3333, 0.1667, 0.4196], ["C", 0.5, 0.5, 0.4196], ["C", 0.6667, 0.8333, 0.4196], ["C", 0.5, 1.0, 0.4196], ["C", 0.6667, 0.3333, 0.4196], ["C", 0.8333, 0.6667, 0.4196], ["C", 0.8333, 0.1667, 0.4196], ["Si", 1.0, 0.5, 0.3783], ["Si", 0.1667, 0.8333, 0.3783], ["Si", 0.0, 0.0, 0.3783], ["Si", 0.1667, 0.3333, 0.3783], ["Si", 0.3333, 0.6667, 0.3783], ["Si", 0.3333, 0.1667, 0.3783], ["Si", 0.5, 0.5, 0.3783], ["Si", 0.6667, 0.8333, 0.3783], ["Si", 0.5, 1.0, 0.3783], ["Si", 0.6667, 0.3333, 0.3783], ["Si", 0.8333, 0.6667, 0.3783], ["Si", 0.8333, 0.1667, 0.3783], ["C", 0.1667, 0.6667, 0.3645], ["C", 0.3333, 0.0, 0.3645], ["C", 0.1667, 0.1667, 0.3645], ["C", 0.3333, 0.5, 0.3645], ["C", 0.5, 0.8333, 0.3645], ["C", 0.5, 0.3333, 0.3645], ["C", 0.6667, 0.6667, 0.3645], ["C", 0.8333, 0.0, 0.3645], ["C", 0.6667, 0.1667, 0.3645], ["C", 0.8333, 0.5, 0.3645], ["C", 0.0, 0.8333, 0.3645], ["C", 0.0, 0.3333, 0.3645], ["H", 0.1667, 0.6667, 0.3412], ["H", 0.3333, 0.0, 0.3412], ["H", 0.1667, 0.1667, 0.3412], ["H", 0.3333, 0.5, 0.3412], ["H", 0.5, 0.8333, 0.3412], ["H", 0.5, 0.3333, 0.3412], ["H", 0.6667, 0.6667, 0.3412], ["H", 0.8333, 0.0, 0.3412], ["H", 0.6667, 0.1667, 0.3412], ["H", 0.8333, 0.5, 0.3412], ["H", 0.0, 0.8333, 0.3412], ["H", 0.0, 0.3333, 0.3412], ["Si", 0.9971, 0.4992, 0.9999], ["Si", 0.1784, 0.8367, 0.9993], ["Si", 0.0042, 0.0007, 1.0], ["Si", 0.1764, 0.3454, 0.9959], ["Si", 0.3422, 0.6763, 0.0002], ["Si", 0.3399, 0.1718, 0.0065], ["Si", 0.5079, 0.5102, 0.9997], ["Si", 0.6742, 0.8411, 0.9997], ["Si", 0.5167, 0.0093, 0.999], ["Si", 0.6744, 0.3446, 0.0014], ["Si", 0.8382, 0.6721, 0.0012], ["Si", 0.8401, 0.1696, 0.0008], ["C", 0.1691, 0.6671, 0.0127], ["C", 0.3439, 0.0059, 0.0128], ["C", 0.1714, 0.173, 0.0108], ["C", 0.3392, 0.5061, 0.0126], ["C", 0.5078, 0.8411, 0.0141], ["C", 0.5045, 0.3402, 0.0135], ["C", 0.6715, 0.6734, 0.0144], ["C", 0.8407, 0.0043, 0.0145], ["C", 0.6749, 0.1756, 0.0135], ["C", 0.8389, 0.5071, 0.0155], ["C", 0.0101, 0.8377, 0.013], ["C", 0.0078, 0.3368, 0.0123], ["Si", 0.1663, 0.6662, 0.0546], ["Si", 0.3353, 0.0004, 0.0554], ["Si", 0.1665, 0.1682, 0.0549], ["Si", 0.3341, 0.5014, 0.0545], ["Si", 0.5018, 0.8346, 0.0551], ["Si", 0.5012, 0.3351, 0.0558], ["Si", 0.6669, 0.6681, 0.0552], ["Si", 0.8341, 0.0001, 0.0553], ["Si", 0.668, 0.1677, 0.055], ["Si", 0.8347, 0.5015, 0.0558], ["Si", 0.0014, 0.8334, 0.0548], ["Si", 0.002, 0.3341, 0.0544], ["C", 0.1667, 0.5, 0.0686], ["C", 0.3333, 0.8333, 0.0686], ["C", 0.1667, 1.0, 0.0686], ["C", 0.3333, 0.3333, 0.0686], ["C", 0.5, 0.6667, 0.0686], ["C", 0.5, 0.1667, 0.0686], ["C", 0.6667, 0.5, 0.0686], ["C", 0.8333, 0.8333, 0.0686], ["C", 0.6667, 1.0, 0.0686], ["C", 0.8333, 0.3333, 0.0686], ["C", 0.0, 0.6667, 0.0686], ["C", 0.0, 0.1667, 0.0686], ["Si", 0.1667, 0.5, 0.1099], ["Si", 0.3333, 0.8333, 0.1099], ["Si", 0.1667, 1.0, 0.1099], ["Si", 0.3333, 0.3333, 0.1099], ["Si", 0.5, 0.6667, 0.1099], ["Si", 0.5, 0.1667, 0.1099], ["Si", 0.6667, 0.5, 0.1099], ["Si", 0.8333, 0.8333, 0.1099], ["Si", 0.6667, 1.0, 0.1099], ["Si", 0.8333, 0.3333, 0.1099], ["Si", 0.0, 0.6667, 0.1099], ["Si", 0.0, 0.1667, 0.1099], ["C", 0.1667, 0.6667, 0.1237], ["C", 0.3333, 0.0, 0.1237], ["C", 0.1667, 0.1667, 0.1237], ["C", 0.3333, 0.5, 0.1237], ["C", 0.5, 0.8333, 0.1237], ["C", 0.5, 0.3333, 0.1237], ["C", 0.6667, 0.6667, 0.1237], ["C", 0.8333, 0.0, 0.1237], ["C", 0.6667, 0.1667, 0.1237], ["C", 0.8333, 0.5, 0.1237], ["C", 0.0, 0.8333, 0.1237], ["C", 0.0, 0.3333, 0.1237], ["Si", 0.1667, 0.6667, 0.1649], ["Si", 0.3333, 0.0, 0.1649], ["Si", 0.1667, 0.1667, 0.1649], ["Si", 0.3333, 0.5, 0.1649], ["Si", 0.5, 0.8333, 0.1649], ["Si", 0.5, 0.3333, 0.1649], ["Si", 0.6667, 0.6667, 0.1649], ["Si", 0.8333, 0.0, 0.1649], ["Si", 0.6667, 0.1667, 0.1649], ["Si", 0.8333, 0.5, 0.1649], ["Si", 0.0, 0.8333, 0.1649], ["Si", 0.0, 0.3333, 0.1649], ["C", 1.0, 0.5, 0.1785], ["C", 0.1667, 0.8333, 0.1785], ["C", 0.0, 0.0, 0.1785], ["C", 0.1667, 0.3333, 0.1785], ["C", 0.3333, 0.6667, 0.1785], ["C", 0.3333, 0.1667, 0.1785], ["C", 0.5, 0.5, 0.1785], ["C", 0.6667, 0.8333, 0.1785], ["C", 0.5, 1.0, 0.1785], ["C", 0.6667, 0.3333, 0.1785], ["C", 0.8333, 0.6667, 0.1785], ["C", 0.8333, 0.1667, 0.1785], ["Si", 1.0, 0.5, 0.2198], ["Si", 0.1667, 0.8333, 0.2198], ["Si", 0.0, 0.0, 0.2198], ["Si", 0.1667, 0.3333, 0.2198], ["Si", 0.3333, 0.6667, 0.2198], ["Si", 0.3333, 0.1667, 0.2198], ["Si", 0.5, 0.5, 0.2198], ["Si", 0.6667, 0.8333, 0.2198], ["Si", 0.5, 1.0, 0.2198], ["Si", 0.6667, 0.3333, 0.2198], ["Si", 0.8333, 0.6667, 0.2198], ["Si", 0.8333, 0.1667, 0.2198], ["C", 0.1667, 0.6667, 0.2336], ["C", 0.3333, 0.0, 0.2336], ["C", 0.1667, 0.1667, 0.2336], ["C", 0.3333, 0.5, 0.2336], ["C", 0.5, 0.8333, 0.2336], ["C", 0.5, 0.3333, 0.2336], ["C", 0.6667, 0.6667, 0.2336], ["C", 0.8333, 0.0, 0.2336], ["C", 0.6667, 0.1667, 0.2336], ["C", 0.8333, 0.5, 0.2336], ["C", 0.0, 0.8333, 0.2336], ["C", 0.0, 0.3333, 0.2336], ["H", 0.1667, 0.6667, 0.2569], ["H", 0.3333, 0.0, 0.2569], ["H", 0.1667, 0.1667, 0.2569], ["H", 0.3333, 0.5, 0.2569], ["H", 0.5, 0.8333, 0.2569], ["H", 0.5, 0.3333, 0.2569], ["H", 0.6667, 0.6667, 0.2569], ["H", 0.8333, 0.0, 0.2569], ["H", 0.6667, 0.1667, 0.2569], ["H", 0.8333, 0.5, 0.2569], ["H", 0.0, 0.8333, 0.2569], ["H", 0.0, 0.3333, 0.2569], ["Si", 0.9009, 0.0122, 0.7255], ["Si", 0.8597, 0.6793, 0.9015], ["Si", 0.3378, 0.831, 0.8521], ["N", 0.8078, 0.3917, 0.7707], ["Si", 0.928, 0.1521, 0.8214], ["N", 0.767, 0.9309, 0.7534], ["N", 0.1726, 0.8214, 0.6345], ["N", 0.8163, 0.179, 0.6359], ["N", 0.7637, 0.0504, 0.8046], ["Si", 0.1751, 0.8317, 0.9009], ["N", 0.0624, 0.1273, 0.8031], ["Si", 0.6734, 0.5193, 0.949], ["Si", 0.1125, 0.7617, 0.7625], ["O", 0.5286, 0.0687, 0.7146], ["N", 0.7499, 0.0371, 0.9091], ["N", 0.8764, 0.8399, 0.7225], ["N", 0.3243, 0.122, 0.8191], ["N", 0.5225, 0.2172, 0.9051], ["Si", 0.1066, 0.2346, 0.7685], ["N", 0.2772, 0.8009, 0.817], ["O", 0.397, 0.7289, 0.8635], ["B", 0.0869, 0.4483, 0.8348], ["Si", 0.8474, 0.5281, 0.6498], ["Si", 0.8707, 0.4061, 0.8415], ["N", 0.6901, 0.3806, 0.965], ["B", 0.4398, 0.0924, 0.8294], ["N", 0.8963, 0.5977, 0.6853], ["Si", 0.6636, 0.6694, 0.6468], ["N", 0.3601, 0.6903, 0.9624], ["N", 0.3045, 0.4958, 0.6758], ["Si", 0.1754, 0.3625, 0.9215], ["Si", 0.6978, 0.0169, 0.9468], ["Si", 0.2019, 0.0706, 0.7459], ["N", 0.2114, 0.3803, 0.9584], ["O", 0.1819, 0.7827, 0.868], ["O", 0.4535, 0.5199, 0.8605], ["O", 0.0208, 0.7152, 0.9138], ["O", 0.8253, 0.1566, 0.965], ["N", 0.3293, 0.5288, 0.9129], ["N", 0.3599, 0.9932, 0.6739], ["N", 0.961, 0.329, 0.8224], ["N", 0.7863, 0.3105, 0.8728], ["O", 0.5387, 0.3342, 0.7834], ["N", 0.0283, 0.3277, 0.9023], ["N", 0.2067, 0.2476, 0.8969], ["Si", 0.8912, 0.7613, 0.692], ["B", 0.1423, 0.1719, 0.6403], ["N", 0.2119, 0.3302, 0.6348], ["N", 0.7972, 0.6403, 0.6324], ["B", 0.8743, 0.5112, 0.7913], ["N", 0.7788, 0.4521, 0.8181], ["N", 0.6912, 0.6576, 0.759], ["B", 0.701, 0.9523, 0.7787], ["O", 0.3013, 0.0621, 0.7205], ["Si", 0.1957, 0.9563, 0.6576], ["Si", 0.373, 0.7747, 0.789], ["Si", 0.8927, 0.3307, 0.7484], ["N", 0.0761, 0.1218, 0.7381], ["B", 0.7056, 0.6764, 0.7877], ["Si", 0.6927, 0.3406, 0.9017], ["O", 0.7275, 0.7189, 0.6789], ["Si", 0.8568, 0.2053, 0.8893], ["N", 0.7326, 0.7081, 0.8153], ["B", 0.3462, 0.4532, 0.8403], ["O", 0.9925, 0.9803, 0.9642], ["O", 0.7667, 0.1983, 0.7314], ["O", 0.306, 0.669, 0.6316], ["N", 0.0021, 0.6492, 0.7898], ["Si", 0.3764, 0.5478, 0.9488], ["Si", 0.4172, 0.0559, 0.8933], ["Si", 0.3827, 0.2747, 0.7976], ["Si", 0.0344, 0.6009, 0.7064], ["N", 0.8502, 0.8289, 0.9139], ["N", 0.9842, 0.0596, 0.6373], ["B", 0.2776, 0.5892, 0.6916], ["N", 0.2411, 0.112, 0.6373], ["N", 0.5771, 0.144, 0.8128], ["Si", 0.1337, 0.0055, 0.8075], ["B", 0.6234, 0.0407, 0.8047], ["N", 0.7203, 0.5143, 0.913], ["B", 0.8223, 0.3882, 0.9522], ["N", 0.5313, 0.9948, 0.9608], ["O", 0.9612, 0.2491, 0.7665], ["O", 0.3944, 0.6381, 0.7979], ["N", 0.9379, 0.1494, 0.8605], ["N", 0.2504, 0.7162, 0.761], ["Si", 0.8511, 0.7801, 0.8411], ["Si", 0.8442, 0.841, 0.9505], ["Si", 0.696, 0.1124, 0.7007], ["O", 0.6854, 0.8243, 0.632], ["Si", 0.1635, 0.6641, 0.6471], ["O", 0.0585, 0.7338, 0.7286], ["N", 0.5459, 0.9147, 0.7858], ["B", 0.7646, 0.7927, 0.7453], ["N", 0.8197, 0.6788, 0.9638], ["N", 0.9991, 0.5316, 0.6341], ["N", 0.0339, 0.474, 0.7302], ["N", 0.0358, 0.8559, 0.8294], ["N", 0.344, 0.6137, 0.7193], ["N", 0.2, 0.4232, 0.8487], ["Si", 0.2106, 0.5491, 0.7452], ["B", 0.3441, 0.4529, 0.6507], ["Si", 0.8232, 0.0492, 0.6581], ["N", 0.2246, 0.4284, 0.7687], ["N", 0.7152, 0.3553, 0.6365], ["N", 0.4339, 0.0135, 0.8572], ["O", 0.2249, 0.8471, 0.9646], ["N", 0.0444, 0.5564, 0.8424], ["N", 0.8524, 0.0746, 0.695], ["B", 0.7594, 0.2603, 0.6505], ["O", 0.9577, 0.4664, 0.9647], ["B", 0.4007, 0.0416, 0.7042], ["O", 0.8545, 0.6707, 0.8665], ["Si", 0.747, 0.8803, 0.8935], ["Si", 0.3677, 0.8497, 0.9484], ["B", 0.33, 0.4945, 0.7911], ["Si", 0.4345, 0.6267, 0.8838], ["Si", 0.6665, 0.3119, 0.7954], ["N", 0.6236, 0.9837, 0.6698], ["O", 0.7514, 0.2615, 0.6801], ["O", 0.0489, 0.8933, 0.6775], ["N", 0.5157, 0.5186, 0.9612], ["Si", 0.4848, 0.9778, 0.6524], ["O", 0.2838, 0.2208, 0.7673], ["N", 0.3653, 0.4107, 0.8114], ["N", 0.492, 0.5272, 0.6369], ["Si", 0.1014, 0.2829, 0.8722], ["N", 0.3483, 0.8802, 0.913], ["O", 0.8008, 0.3216, 0.9261], ["O", 0.7968, 0.8768, 0.8604], ["B", 0.2129, 0.1271, 0.8981], ["N", 0.1528, 0.9373, 0.7721], ["O", 0.584, 0.7441, 0.8991], ["N", 0.7018, 0.8664, 0.9614], ["N", 0.1784, 0.6442, 0.6832], ["Si", 0.0871, 0.7164, 0.824], ["N", 0.2264, 0.0119, 0.8971]]}, "structure_after_r2scan": {"lattice_angstrom": [[9.228, 5.328, 0.0], [-9.228, 5.328, 0.0], [0.0, 0.0, 45.821]], "sites_fractional": [["Si", 0.9936, 0.4989, 0.5966], ["Si", 0.1602, 0.8282, 0.5973], ["Si", 0.9893, 0.004, 0.6001], ["Si", 0.1682, 0.3327, 0.5983], ["Si", 0.3249, 0.6625, 0.5963], ["Si", 0.3138, 0.1539, 0.6009], ["Si", 0.4915, 0.4979, 0.5993], ["Si", 0.6656, 0.8305, 0.5963], ["Si", 0.4927, 0.9968, 0.5993], ["Si", 0.6679, 0.3329, 0.5996], ["Si", 0.8252, 0.6597, 0.5961], ["Si", 0.8268, 0.1658, 0.5986], ["C", 0.1612, 0.6643, 0.5825], ["C", 0.3271, 0.9974, 0.585], ["C", 0.1589, 0.1633, 0.5836], ["C", 0.3297, 0.4992, 0.5838], ["C", 0.4962, 0.8303, 0.5855], ["C", 0.4922, 0.3275, 0.5885], ["C", 0.6591, 0.6621, 0.5834], ["C", 0.8261, 0.9995, 0.5839], ["C", 0.6601, 0.1646, 0.5847], ["C", 0.828, 0.4965, 0.5824], ["C", 0.9935, 0.8338, 0.5859], ["C", 0.9977, 0.3317, 0.5855], ["Si", 0.1654, 0.6661, 0.5424], ["Si", 0.3327, 0.0005, 0.5436], ["Si", 0.1652, 0.1657, 0.5432], ["Si", 0.3326, 0.4994, 0.543], ["Si", 0.4997, 0.8333, 0.5433], ["Si", 0.4982, 0.3317, 0.5447], ["Si", 0.6648, 0.6653, 0.5427], ["Si", 0.8328, 0.0003, 0.5431], ["Si", 0.665, 0.1663, 0.5435], ["Si", 0.8324, 0.499, 0.5424], ["Si", 0.9992, 0.8343, 0.5438], ["Si", 0.9999, 0.3327, 0.5437], ["C", 0.1667, 0.5, 0.5295], ["C", 0.3333, 0.8333, 0.5295], ["C", 0.1667, 1.0, 0.5295], ["C", 0.3333, 0.3333, 0.5295], ["C", 0.5, 0.6667, 0.5295], ["C", 0.5, 0.1667, 0.5295], ["C", 0.6667, 0.5, 0.5295], ["C", 0.8333, 0.8333, 0.5295], ["C", 0.6667, 1.0, 0.5295], ["C", 0.8333, 0.3333, 0.5295], ["C", 0.0, 0.6667, 0.5295], ["C", 0.0, 0.1667, 0.5295], ["Si", 0.1667, 0.5, 0.4882], ["Si", 0.3333, 0.8333, 0.4882], ["Si", 0.1667, 1.0, 0.4882], ["Si", 0.3333, 0.3333, 0.4882], ["Si", 0.5, 0.6667, 0.4882], ["Si", 0.5, 0.1667, 0.4882], ["Si", 0.6667, 0.5, 0.4882], ["Si", 0.8333, 0.8333, 0.4882], ["Si", 0.6667, 1.0, 0.4882], ["Si", 0.8333, 0.3333, 0.4882], ["Si", 0.0, 0.6667, 0.4882], ["Si", 0.0, 0.1667, 0.4882], ["C", 0.1667, 0.6667, 0.4744], ["C", 0.3333, 0.0, 0.4744], ["C", 0.1667, 0.1667, 0.4744], ["C", 0.3333, 0.5, 0.4744], ["C", 0.5, 0.8333, 0.4744], ["C", 0.5, 0.3333, 0.4744], ["C", 0.6667, 0.6667, 0.4744], ["C", 0.8333, 0.0, 0.4744], ["C", 0.6667, 0.1667, 0.4744], ["C", 0.8333, 0.5, 0.4744], ["C", 0.0, 0.8333, 0.4744], ["C", 0.0, 0.3333, 0.4744], ["Si", 0.1667, 0.6667, 0.4332], ["Si", 0.3333, 0.0, 0.4332], ["Si", 0.1667, 0.1667, 0.4332], ["Si", 0.3333, 0.5, 0.4332], ["Si", 0.5, 0.8333, 0.4332], ["Si", 0.5, 0.3333, 0.4332], ["Si", 0.6667, 0.6667, 0.4332], ["Si", 0.8333, 0.0, 0.4332], ["Si", 0.6667, 0.1667, 0.4332], ["Si", 0.8333, 0.5, 0.4332], ["Si", 0.0, 0.8333, 0.4332], ["Si", 0.0, 0.3333, 0.4332], ["C", 1.0, 0.5, 0.4196], ["C", 0.1667, 0.8333, 0.4196], ["C", 0.0, 0.0, 0.4196], ["C", 0.1667, 0.3333, 0.4196], ["C", 0.3333, 0.6667, 0.4196], ["C", 0.3333, 0.1667, 0.4196], ["C", 0.5, 0.5, 0.4196], ["C", 0.6667, 0.8333, 0.4196], ["C", 0.5, 1.0, 0.4196], ["C", 0.6667, 0.3333, 0.4196], ["C", 0.8333, 0.6667, 0.4196], ["C", 0.8333, 0.1667, 0.4196], ["Si", 1.0, 0.5, 0.3783], ["Si", 0.1667, 0.8333, 0.3783], ["Si", 0.0, 0.0, 0.3783], ["Si", 0.1667, 0.3333, 0.3783], ["Si", 0.3333, 0.6667, 0.3783], ["Si", 0.3333, 0.1667, 0.3783], ["Si", 0.5, 0.5, 0.3783], ["Si", 0.6667, 0.8333, 0.3783], ["Si", 0.5, 1.0, 0.3783], ["Si", 0.6667, 0.3333, 0.3783], ["Si", 0.8333, 0.6667, 0.3783], ["Si", 0.8333, 0.1667, 0.3783], ["C", 0.1667, 0.6667, 0.3645], ["C", 0.3333, 0.0, 0.3645], ["C", 0.1667, 0.1667, 0.3645], ["C", 0.3333, 0.5, 0.3645], ["C", 0.5, 0.8333, 0.3645], ["C", 0.5, 0.3333, 0.3645], ["C", 0.6667, 0.6667, 0.3645], ["C", 0.8333, 0.0, 0.3645], ["C", 0.6667, 0.1667, 0.3645], ["C", 0.8333, 0.5, 0.3645], ["C", 0.0, 0.8333, 0.3645], ["C", 0.0, 0.3333, 0.3645], ["H", 0.1667, 0.6667, 0.3412], ["H", 0.3333, 0.0, 0.3412], ["H", 0.1667, 0.1667, 0.3412], ["H", 0.3333, 0.5, 0.3412], ["H", 0.5, 0.8333, 0.3412], ["H", 0.5, 0.3333, 0.3412], ["H", 0.6667, 0.6667, 0.3412], ["H", 0.8333, 0.0, 0.3412], ["H", 0.6667, 0.1667, 0.3412], ["H", 0.8333, 0.5, 0.3412], ["H", 0.0, 0.8333, 0.3412], ["H", 0.0, 0.3333, 0.3412], ["Si", 0.9957, 0.495, 0.9998], ["Si", 0.1785, 0.8339, 0.9994], ["Si", 0.0032, 0.9974, 0.9998], ["Si", 0.1748, 0.3399, 0.9962], ["Si", 0.3405, 0.6712, 0.0001], ["Si", 0.3392, 0.1685, 0.0039], ["Si", 0.5073, 0.5057, 0.9998], ["Si", 0.6733, 0.8367, 0.9996], ["Si", 0.5145, 0.0044, 0.9988], ["Si", 0.6727, 0.3402, 0.0015], ["Si", 0.8372, 0.6678, 0.001], ["Si", 0.8385, 0.1656, 0.0005], ["C", 0.1678, 0.6632, 0.0128], ["C", 0.3432, 0.0024, 0.0131], ["C", 0.1693, 0.1691, 0.0114], ["C", 0.3383, 0.5022, 0.0128], ["C", 0.5063, 0.8366, 0.0142], ["C", 0.5042, 0.3375, 0.014], ["C", 0.671, 0.6699, 0.0145], ["C", 0.8395, 0.0011, 0.0145], ["C", 0.6736, 0.1715, 0.0136], ["C", 0.8382, 0.5037, 0.0156], ["C", 0.0094, 0.8345, 0.013], ["C", 0.0063, 0.3331, 0.0124], ["Si", 0.1659, 0.6654, 0.0545], ["Si", 0.3353, 0.0005, 0.055], ["Si", 0.1666, 0.1673, 0.0545], ["Si", 0.334, 0.5005, 0.0544], ["Si", 0.5016, 0.8339, 0.0549], ["Si", 0.5004, 0.334, 0.0554], ["Si", 0.6667, 0.6675, 0.0551], ["Si", 0.8342, 0.9998, 0.0551], ["Si", 0.6676, 0.167, 0.0548], ["Si", 0.8346, 0.501, 0.0556], ["Si", 0.0015, 0.8328, 0.0546], ["Si", 0.0016, 0.3332, 0.0543], ["C", 0.1667, 0.5, 0.0686], ["C", 0.3333, 0.8333, 0.0686], ["C", 0.1667, 1.0, 0.0686], ["C", 0.3333, 0.3333, 0.0686], ["C", 0.5, 0.6667, 0.0686], ["C", 0.5, 0.1667, 0.0686], ["C", 0.6667, 0.5, 0.0686], ["C", 0.8333, 0.8333, 0.0686], ["C", 0.6667, 1.0, 0.0686], ["C", 0.8333, 0.3333, 0.0686], ["C", 0.0, 0.6667, 0.0686], ["C", 0.0, 0.1667, 0.0686], ["Si", 0.1667, 0.5, 0.1099], ["Si", 0.3333, 0.8333, 0.1099], ["Si", 0.1667, 1.0, 0.1099], ["Si", 0.3333, 0.3333, 0.1099], ["Si", 0.5, 0.6667, 0.1099], ["Si", 0.5, 0.1667, 0.1099], ["Si", 0.6667, 0.5, 0.1099], ["Si", 0.8333, 0.8333, 0.1099], ["Si", 0.6667, 1.0, 0.1099], ["Si", 0.8333, 0.3333, 0.1099], ["Si", 0.0, 0.6667, 0.1099], ["Si", 0.0, 0.1667, 0.1099], ["C", 0.1667, 0.6667, 0.1237], ["C", 0.3333, 0.0, 0.1237], ["C", 0.1667, 0.1667, 0.1237], ["C", 0.3333, 0.5, 0.1237], ["C", 0.5, 0.8333, 0.1237], ["C", 0.5, 0.3333, 0.1237], ["C", 0.6667, 0.6667, 0.1237], ["C", 0.8333, 0.0, 0.1237], ["C", 0.6667, 0.1667, 0.1237], ["C", 0.8333, 0.5, 0.1237], ["C", 0.0, 0.8333, 0.1237], ["C", 0.0, 0.3333, 0.1237], ["Si", 0.1667, 0.6667, 0.1649], ["Si", 0.3333, 0.0, 0.1649], ["Si", 0.1667, 0.1667, 0.1649], ["Si", 0.3333, 0.5, 0.1649], ["Si", 0.5, 0.8333, 0.1649], ["Si", 0.5, 0.3333, 0.1649], ["Si", 0.6667, 0.6667, 0.1649], ["Si", 0.8333, 0.0, 0.1649], ["Si", 0.6667, 0.1667, 0.1649], ["Si", 0.8333, 0.5, 0.1649], ["Si", 0.0, 0.8333, 0.1649], ["Si", 0.0, 0.3333, 0.1649], ["C", 1.0, 0.5, 0.1785], ["C", 0.1667, 0.8333, 0.1785], ["C", 0.0, 0.0, 0.1785], ["C", 0.1667, 0.3333, 0.1785], ["C", 0.3333, 0.6667, 0.1785], ["C", 0.3333, 0.1667, 0.1785], ["C", 0.5, 0.5, 0.1785], ["C", 0.6667, 0.8333, 0.1785], ["C", 0.5, 1.0, 0.1785], ["C", 0.6667, 0.3333, 0.1785], ["C", 0.8333, 0.6667, 0.1785], ["C", 0.8333, 0.1667, 0.1785], ["Si", 1.0, 0.5, 0.2198], ["Si", 0.1667, 0.8333, 0.2198], ["Si", 0.0, 0.0, 0.2198], ["Si", 0.1667, 0.3333, 0.2198], ["Si", 0.3333, 0.6667, 0.2198], ["Si", 0.3333, 0.1667, 0.2198], ["Si", 0.5, 0.5, 0.2198], ["Si", 0.6667, 0.8333, 0.2198], ["Si", 0.5, 1.0, 0.2198], ["Si", 0.6667, 0.3333, 0.2198], ["Si", 0.8333, 0.6667, 0.2198], ["Si", 0.8333, 0.1667, 0.2198], ["C", 0.1667, 0.6667, 0.2336], ["C", 0.3333, 0.0, 0.2336], ["C", 0.1667, 0.1667, 0.2336], ["C", 0.3333, 0.5, 0.2336], ["C", 0.5, 0.8333, 0.2336], ["C", 0.5, 0.3333, 0.2336], ["C", 0.6667, 0.6667, 0.2336], ["C", 0.8333, 0.0, 0.2336], ["C", 0.6667, 0.1667, 0.2336], ["C", 0.8333, 0.5, 0.2336], ["C", 0.0, 0.8333, 0.2336], ["C", 0.0, 0.3333, 0.2336], ["H", 0.1667, 0.6667, 0.2569], ["H", 0.3333, 0.0, 0.2569], ["H", 0.1667, 0.1667, 0.2569], ["H", 0.3333, 0.5, 0.2569], ["H", 0.5, 0.8333, 0.2569], ["H", 0.5, 0.3333, 0.2569], ["H", 0.6667, 0.6667, 0.2569], ["H", 0.8333, 0.0, 0.2569], ["H", 0.6667, 0.1667, 0.2569], ["H", 0.8333, 0.5, 0.2569], ["H", 0.0, 0.8333, 0.2569], ["H", 0.0, 0.3333, 0.2569], ["Si", 0.8925, 0.9897, 0.7255], ["Si", 0.8596, 0.6671, 0.9019], ["Si", 0.3327, 0.8113, 0.8515], ["N", 0.8011, 0.3688, 0.7696], ["Si", 0.9244, 0.131, 0.8214], ["N", 0.7604, 0.9109, 0.7535], ["N", 0.173, 0.8145, 0.6344], ["N", 0.8034, 0.1592, 0.6357], ["N", 0.7593, 0.0278, 0.8051], ["Si", 0.1737, 0.8174, 0.9004], ["N", 0.0573, 0.1053, 0.803], ["Si", 0.6703, 0.5103, 0.9488], ["Si", 0.1098, 0.7392, 0.7622], ["O", 0.5203, 0.0402, 0.7154], ["N", 0.7459, 0.0221, 0.909], ["N", 0.8704, 0.8168, 0.7237], ["N", 0.319, 0.0993, 0.819], ["N", 0.519, 0.2032, 0.9044], ["Si", 0.1017, 0.2123, 0.7683], ["N", 0.271, 0.7791, 0.8164], ["O", 0.3916, 0.7091, 0.8631], ["B", 0.0832, 0.4273, 0.835], ["Si", 0.8412, 0.5145, 0.6497], ["Si", 0.8667, 0.3861, 0.8409], ["N", 0.6876, 0.3733, 0.9651], ["B", 0.4355, 0.0709, 0.8286], ["N", 0.8888, 0.5801, 0.6854], ["Si", 0.6624, 0.6625, 0.6473], ["N", 0.3576, 0.6826, 0.9623], ["N", 0.2842, 0.4619, 0.6786], ["Si", 0.1735, 0.3488, 0.9218], ["Si", 0.6955, 0.0077, 0.9466], ["Si", 0.194, 0.0467, 0.746], ["N", 0.2103, 0.3726, 0.9588], ["O", 0.1792, 0.7629, 0.8682], ["O", 0.4496, 0.5005, 0.8606], ["O", 0.0205, 0.7046, 0.9145], ["O", 0.8221, 0.1484, 0.965], ["N", 0.3265, 0.5153, 0.913], ["N", 0.3553, 0.9828, 0.6742], ["N", 0.9573, 0.3075, 0.8227], ["N", 0.7844, 0.2941, 0.8729], ["O", 0.5325, 0.3132, 0.7832], ["N", 0.0241, 0.3078, 0.9028], ["N", 0.2065, 0.2334, 0.8979], ["Si", 0.8869, 0.7445, 0.6926], ["B", 0.1373, 0.163, 0.6407], ["N", 0.2113, 0.3236, 0.6351], ["N", 0.7906, 0.6278, 0.6326], ["B", 0.8698, 0.487, 0.7904], ["N", 0.7739, 0.4284, 0.8173], ["N", 0.6746, 0.6392, 0.7601], ["B", 0.6949, 0.9314, 0.7792], ["O", 0.2965, 0.0409, 0.7212], ["Si", 0.1918, 0.9469, 0.6579], ["Si", 0.3675, 0.7509, 0.7888], ["Si", 0.8876, 0.3074, 0.7478], ["N", 0.0688, 0.0984, 0.7379], ["B", 0.6953, 0.6516, 0.7887], ["Si", 0.6902, 0.3266, 0.9013], ["O", 0.7239, 0.7056, 0.6796], ["Si", 0.8544, 0.1884, 0.8889], ["N", 0.7227, 0.6729, 0.8165], ["B", 0.3419, 0.4329, 0.8403], ["O", 0.9904, 0.9728, 0.9642], ["O", 0.764, 0.1735, 0.7308], ["O", 0.2996, 0.6547, 0.6319], ["N", 0.9977, 0.6251, 0.7889], ["Si", 0.3738, 0.5399, 0.9487], ["Si", 0.4162, 0.041, 0.8921], ["Si", 0.3765, 0.2519, 0.7975], ["Si", 0.0259, 0.5801, 0.7064], ["N", 0.8482, 0.8171, 0.9137], ["N", 0.9812, 0.0535, 0.637], ["B", 0.2638, 0.5715, 0.6905], ["N", 0.2345, 0.102, 0.6372], ["N", 0.5717, 0.1213, 0.8118], ["Si", 0.1295, 0.9833, 0.8073], ["B", 0.6192, 0.0184, 0.8048], ["N", 0.719, 0.5024, 0.9132], ["B", 0.8192, 0.3805, 0.9522], ["N", 0.5299, 0.9868, 0.9608], ["O", 0.9577, 0.2297, 0.7667], ["O", 0.3845, 0.6128, 0.7983], ["N", 0.9341, 0.1293, 0.861], ["N", 0.2478, 0.692, 0.7599], ["Si", 0.8476, 0.7582, 0.8412], ["Si", 0.8429, 0.8332, 0.9502], ["Si", 0.6864, 0.0862, 0.7006], ["O", 0.6946, 0.8238, 0.6327], ["Si", 0.1582, 0.6549, 0.6468], ["O", 0.0528, 0.7118, 0.7286], ["N", 0.5407, 0.8897, 0.7864], ["B", 0.7574, 0.7737, 0.7461], ["N", 0.8165, 0.671, 0.9638], ["N", 0.9946, 0.5246, 0.6338], ["N", 0.0297, 0.4507, 0.7291], ["N", 0.0292, 0.8325, 0.8289], ["N", 0.3413, 0.5962, 0.7167], ["N", 0.196, 0.403, 0.8491], ["Si", 0.2073, 0.5246, 0.7441], ["B", 0.3405, 0.4439, 0.6516], ["Si", 0.8093, 0.0243, 0.6572], ["N", 0.2234, 0.4056, 0.7673], ["N", 0.7118, 0.3427, 0.6366], ["N", 0.432, 0.9941, 0.8566], ["O", 0.2262, 0.8427, 0.9649], ["N", 0.0399, 0.5362, 0.842], ["N", 0.8393, 0.0444, 0.6943], ["B", 0.7481, 0.2414, 0.6507], ["O", 0.9545, 0.4592, 0.9648], ["B", 0.3955, 0.022, 0.7048], ["O", 0.8548, 0.6542, 0.8671], ["Si", 0.7436, 0.8651, 0.8929], ["Si", 0.3664, 0.8422, 0.9484], ["B", 0.3247, 0.4706, 0.7906], ["Si", 0.4314, 0.6096, 0.8834], ["Si", 0.6603, 0.289, 0.7946], ["N", 0.6121, 0.9616, 0.6693], ["O", 0.7347, 0.2362, 0.6801], ["O", 0.0429, 0.8783, 0.6776], ["N", 0.514, 0.5123, 0.9614], ["Si", 0.478, 0.9662, 0.6525], ["O", 0.2759, 0.196, 0.7675], ["N", 0.3575, 0.3872, 0.8114], ["N", 0.4876, 0.5256, 0.6378], ["Si", 0.098, 0.2632, 0.8726], ["N", 0.3467, 0.8692, 0.913], ["O", 0.7976, 0.3114, 0.9264], ["O", 0.7911, 0.8554, 0.8598], ["B", 0.2136, 0.1133, 0.898], ["N", 0.1474, 0.9135, 0.7721], ["O", 0.5811, 0.7282, 0.8988], ["N", 0.7014, 0.8594, 0.9616], ["N", 0.1703, 0.6296, 0.6827], ["Si", 0.0808, 0.6931, 0.8231], ["N", 0.2243, 0.997, 0.8955]]}, "definitions": "The barrier for holes is the channel's valence edge less the insulator's, and that for electrons is the insulator's conduction edge less the channel's. By our own rule, the glass's valence edge passes over one filled level for every 20 anions, which in oxides usually puts it 0.2 to 0.7 eV under the highest, and with nitrogen can put it further. Its conduction edge passes over up to as many empty levels that are spread over fewer than ten atoms.", "run_times": ["r²SCAN and HSE06 on the channel's crystal (8 atoms): 8 s on 16 vCPUs (Intel Xeon).", "melt, quench and vibrations of the glass with PET-MAD, 6 runs (135 atoms): 1,531 to 3,110 s each on 4 vCPUs (AMD EPYC, Intel Xeon).", "r²SCAN relaxation of the glass in the DFT code, with no result, 2 runs: 407 to 924 s each on 16 vCPUs (Intel Xeon).", "r²SCAN relaxation of the glass in the DFT code, 4 runs (135 atoms): 185 to 404 s each on 16 vCPUs (Intel Xeon).", "levels of the glass in the DFT code, once with HSE06 and twice with dielectric-dependent PBE0, 4 runs (135 atoms): 255 to 392 s each on 16 vCPUs (Intel Xeon).", "melt and quench of the insulator on the channel with PET-MAD, 10 runs (305 atoms): 1,459 to 2,209 s each on 16 vCPUs (AMD EPYC).", "r²SCAN relaxation of the stack in the DFT code, 10 runs (401 atoms): 203 to 559 s each on 16 vCPUs (Intel Xeon)."]}